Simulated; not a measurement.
{"formula": "KAuPuSe3", "space_group": "Cmcm", "property": "Mössbauer parameters", "of": {"nucleus": "197Au"}, "method": {"name": "r²SCAN+rVV10", "program": "dft", "known_error": "Those of linear gold(I) were 11 to 38% too small, and those of square-planar gold(III) up to 1.9 mm/s off, most of all where the measured one is near zero. These runs use the DFT code's usual PAW data, as the ground state did."}, "notes": ["The hyperfine field rests on the calculated magnetic order, leaves out its orbital and dipolar parts, which can be as large, and isn't given as a value. It has hardly been tested at this nucleus, and may be several times off.", "Spin–orbit coupling is left out, which can move the gradients at and beside Au and Pu. In our tests it moved some heavy elements' by next to nothing, and Bi's in Bi₂Se₃ by over half.", "The gradients are those of the magnetic state, whose order, uneven filling of the orbitals or slight distortion can give a site a gradient or an asymmetry that the structure's symmetry forbids.", "The remaining notes are on the crystal's structure and ground state.", "A partly filled 5f shell has several states in r²SCAN, and a calculation can end in one that is up to 0.1 eV per atom above the lowest, with another gap and another ranking of the magnetic orders.", "r²SCAN puts the filled 5f levels of plutonium too high and the empty ones too low, so the real gap may be much wider than r²SCAN's.", "The ground state leaves out spin–orbit coupling, which may narrow its gap.", "r²SCAN+rVV10 can choose the wrong magnetic order, or give one to a crystal that really has none."], "caution": "The crystal's structure or ground state is in some doubt; see the notes after the results.", "structure": {"cell": {"a": 4.195, "b": 14.262, "c": 10.704}, "sites": [["K", "4c", 0, 0.2505, 0.25], ["Au", "4c", 0, 0.5471, 0.25], ["Pu", "4a", 0, 0, 0], ["Se", "4c", 0, 0.9301, 0.25], ["Se", "8f", 0, 0.3678, 0.542]], "relaxed_in": "r²SCAN+rVV10", "starting_structure": "a calculated one from the Alexandria database"}, "values": {"sites": {"Au": {"isomer_shift_mm_per_s": null, "quadrupole_splitting_mm_per_s": -1.34, "Vzz_1e21_V_per_m2": -12.5, "asymmetry": 0.27, "Vzz_axis": "along c", "contact_hyperfine_field_T": null}}}, "ground_state": {"method": "r²SCAN+rVV10", "program": "dft", "energy_above_hull_meV_per_atom": 0, "magnetic_order": "antiferromagnetic", "kind_of_order_is_decided_in_this_method": false}, "notes_on_the_results": {"notes": ["The parameters are for atoms at rest. Velocities are for the γ ray of 77.3 keV. The splitting has the sign of eQVzz, for the ground level's tabulated quadrupole moment Q of +547 mb (Stone, IAEA, INDC(NDS)-0833, 2021).", "At Au the isomer shift comes out as −0.47 mm/s.", "At Au the calculation gives a contact hyperfine field of size 8.6 T.", "By Löwdin's projections in the DFT code, Au's d orbitals hold 9.67 electrons, and dxy + dx²−y² − (dxz + dyz)/2 − dz² is +0.08, with z along the axis of Vzz. These counts move charge from anions to cations, so they compare only between sites with like neighbours, and to about 0.03 electron. A positive imbalance makes Vzz more positive, but uneven p orbitals, which aren't counted, often outweigh it.", "The isomer shift is against a source in Pt, from the density at the nucleus by a straight line that is fitted to the measured shifts of 12 sites. It misses those by nearly a fifth of their range, so the shift isn't given as a value.", "The remaining notes are on the crystal's structure and ground state.", "The ground state's moments on plutonium are the spins alone, without the orbital moments that spin–orbit coupling brings. The real moments on plutonium, and their order, may be quite different, or they may vanish."]}, "run_times": {"this_property": ["r²SCAN+rVV10 single point with electric field gradients (24 atoms, 72 k-points, spin-polarised): 86 s on 16 vCPUs (Intel Xeon).", "r²SCAN+rVV10 single point (24 atoms, 72 k-points, spin-polarised): 2.5 min on 16 vCPUs (Intel Xeon).", "Together these used 63 vCPU-minutes."]}}